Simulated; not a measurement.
{"fragment": "(CH3)3CNH2", "formula": "C4H11N", "face": "Co(0001)", "about": "Part of a network of reactions for the thermal atomic layer deposition of Co on itself. The slab was cut from the crystal at rev-vdW-DF2's lattice (a = 2.478, c = 4.003 Å), and is 6.0 Å thick, with its lowest 50% of atoms held. It's a magnet in rev-vdW-DF2, with up to 1.7 μB on an atom, and the learned potentials that proposed its structures take no spin. In rev-vdW-DF2's tests of this slab with Cl, CO and an adatom, a finer k-mesh than the energies' moved an energy of adsorption by up to 0.02 eV (1.2%), a wider cell (where the site was the same) by 0.01 eV (0.7%), and more held layers by 0.02 eV (0.9%), where the percentages are of those energies' mean size. r²SCAN+rVV10 makes the clean slab a stronger magnet than rev-vdW-DF2 does (1.80 μB an atom against 1.67), and can stand apart on it: counted from CH₄ and H₂, it puts a C atom 0.67 eV higher, against at most 0.13 on the pure metals without spin.", "method": "Plane-wave PAW DFT. rev-vdW-DF2 made the structures and vibrations, from starts that learned potentials proposed, and r²SCAN+rVV10, optB88-vdW and RPBE are single points on those structures. optB88-vdW is close kin to rev-vdW-DF2, so their agreement shows little, and RPBE has no dispersion, so it binds large fragments too weakly. A star marks what is adsorbed. Each fragment is alone in its cell on a clean face, where a film that grows is crowded and rough. Energies are electronic, with no zero-point energy unless they say so. The slab is Co64, with its lowest 32 atoms held, in a cell of 0.85 nm² by 25 Å, with a dipole correction. Its k-mesh is 2×2 shifted for structures and 3×3 shifted for energies, which are extrapolated from a Gaussian smearing of 0.2 eV. Each energy had a search for lower electronic states. rev-vdW-DF2's also tested for a magnet, and the other methods have spin only where it found one. Free molecules and solids were relaxed in rev-vdW-DF2 too, in cells and meshes of their own, and each method has one cutoff for them and the slab. Atoms count as bonded within 1.22 times the sum of their covalent radii plus 0.1 Å, and hollows of different stacking aren't told apart. Wavenumbers are with the slab held still, so by the reduced mass the stretch of a bond to one of its atoms is too low, by up to about half where that atom is much the lighter.", "search": "The learned potential PET-MAD relaxed 112 starts, which were made by docking it at random sites. It then tried 96 changes to the lowest. Another learned potential relaxed 144 more starts. DFT relaxed 4 of the proposed structures.", "known_errors": ["Against 9 binding energies of H, O and small molecules on Ru, Rh and Ir, derived from measurements, the mean absolute error was 0.33 eV (29% of the mean size) in rev-vdW-DF2, 0.49 (43%) in r²SCAN+rVV10, 0.33 (29%) in optB88-vdW and 0.29 (25%) in RPBE. In rev-vdW-DF2, all of them were too strong. RPBE's error is mostly that of NH₃ and two alkanes, which it binds too weakly or not at all. In rev-vdW-DF2, 7 differences between them of over 0.2 eV (0.61 on average) were 25% off, and 100% had the right sign. So rev-vdW-DF2 missed our pass mark (0.2 eV and 25%, with differences under 50% off and 85% right in sign). Trends between faces are barely tested. No measured case had a halogen, a precursor or a large ligand, or was on Mo or a compound.", "A random 75 early fragments were searched again, about three times as hard and from another seed. In rev-vdW-DF2 that found a state over 0.1 eV lower (3% of a mean formation energy) in 6 of them, by at most 0.8 eV. The larger ones among them had had about 50 to 65 starts on PET-MAD, where later ones have 112."], "adsorption_energy_eV": {"reaction": "(CH3)3CNH2(g) → (CH3)3CNH2*", "rev-vdW-DF2": -1.14, "r²SCAN+rVV10": -1.28, "optB88-vdW": -1.21, "RPBE": -0.12, "range": "1.16 eV, 124% of their mean size (0.14 eV without RPBE)", "signs": "agree"}, "formation_energy_eV": {"reaction": "4 CH4(g) + NH3(g) → (CH3)3CNH2* + 4 H2(g)", "rev-vdW-DF2": 1.46, "r²SCAN+rVV10": 1.65, "optB88-vdW": 1.39, "RPBE": 3.21, "range": "1.82 eV, 94% of their mean size (0.26 eV without RPBE)", "signs": "agree"}, "desorption": {"about": "Whole, by detailed balance with an ideal gas, assuming that every collision sticks with no barrier, on 15 sites a nm². It may react sooner. The adsorbate's atoms vibrate harmonically on a rigid slab, with imaginary modes and those under 50 cm⁻¹ raised to that, which understates the entropy of what is loosely bound.", "°C": [200, 300, 400], "rev-vdW-DF2_zero_point_change_on_adsorbing_eV": 0.04, "free_energy_of_adsorption_at_10_Pa_eV": {"rev-vdW-DF2": [0.17, 0.43, 0.69], "r²SCAN+rVV10": [0.03, 0.29, 0.55], "optB88-vdW": [0.1, 0.36, 0.62]}, "log10_rate_constant_per_s": {"rev-vdW-DF2": [5.8, 7.7, 9.1], "r²SCAN+rVV10": [4.3, 6.5, 8.0], "optB88-vdW": [5.0, 7.1, 8.5], "range": [1.5, 1.2, 1.1]}, "unbound_at_this_structure_or_too_weakly_bound_for_a_rate_in": ["RPBE"]}, "in_rev-vdW-DF2": {"bonded": "N to 1 Co", "bonds_to_the_slab_Å": {"N14–Co(s)": [2.11]}, "own_bonds_Å": {"C1–C5": 1.52, "C5–C6": 1.54, "C5–C10": 1.52, "C5–N14": 1.51}, "bader_charge_e": 0.07, "bader_charges_e": {"C1": 0.01, "C5": 0.32, "C6": 0.02, "C10": 0.01, "N14": -0.97}, "work_function_eV": {"clean": 5.21, "with_it": 3.82}, "d_band_centre_of_the_bonded_atoms_when_clean_eV": -1.39, "moment_of_the_cell_μB": {"clean": 106.89, "with_it": 106.57}, "largest_move_of_a_slab_atom_Å": 0.17, "wavenumbers_cm-1": "45 59 68 99 122 178 229 275 284 325 354 396 429 503 556 731 859 904 917 924 982 997 1072 1106 1170 1234 1303 1346 1348 1376 1402 1413 1417 1436 1448 1455 1556 2869 2874 2934 2965 2968 2999 3006 3007 3014 3270 3334", "structure_Å": "C1 0.00 0.00 3.28; H2 -0.53 -0.29 2.36; H3 -0.58 -0.39 4.13; H4 0.98 -0.50 3.27; C5 0.13 1.51 3.39; C6 0.82 1.89 4.71; H7 1.81 1.43 4.79; H8 0.22 1.55 5.57; H9 0.94 2.98 4.80; C10 -1.23 2.19 3.30; H11 -1.76 1.90 2.37; H12 -1.86 1.89 4.14; H13 -1.14 3.29 3.30; N14 1.00 2.01 2.27; H15 1.14 3.02 2.39; H16 1.94 1.60 2.39; Co(s) 0.77 1.88 0.17"}, "run_times": ["a search for a fragment's poses with the learned potential PET-MAD (80 atoms): 1,235 s on 16 vCPUs (Intel Xeon).", "relaxations with a learned potential, and not DFT (80 atoms): 20 s on one shared H100.", "rev-vdW-DF2 relaxation of a slab, 5 runs (64 to 80 atoms): 82 to 943 s each on 16 vCPUs (AMD EPYC, Intel Xeon).", "rev-vdW-DF2 single point on a slab, with a search for lower electronic states, 3 runs (64 to 80 atoms): 125 to 472 s each on 16 vCPUs (AMD EPYC, Intel Xeon).", "r²SCAN+rVV10 single point on a slab, with a search for lower electronic states, 2 runs (64 to 80 atoms): 301 to 739 s each on 16 vCPUs (AMD EPYC, Intel Xeon).", "optB88-vdW single point on a slab, with a search for lower electronic states, 2 runs (64 to 80 atoms): 136 to 252 s each on 16 vCPUs (AMD EPYC).", "RPBE single point on a slab, with a search for lower electronic states, 2 runs (64 to 80 atoms): 103 to 340 s each on 16 vCPUs (AMD EPYC, Intel Xeon).", "rev-vdW-DF2 force constants of an adsorbate by finite differences in the DFT code, 3 runs (80 atoms): 618 to 1,384 s each on 16 vCPUs (AMD EPYC, Intel Xeon)."]}